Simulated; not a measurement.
{"formula": "Cr3Mn3B8", "space_group": "Pmm2", "property": "Bader charges", "method": {"name": "r²SCAN, with Bader's analysis of the density", "program": "our DFT code", "known_error": "In our tests on over 100 crystals, our DFT code's and VASP's mean charges of an element differed by 0.01 e in the median, and by about 0.3 e at most, in perchlorates, where our DFT code's match a calculation with all the electrons."}, "notes": ["Sites are numbered by element in the order of the structure's list, and are given only where an element's atoms differ by 0.05 e or more.", "A Bader charge is not an oxidation state: in a salt it's usually smaller, and in an alloy it also counts how the atoms share the space.", "Our own script averages the atoms' charges, and gives any maximum of the density on a bond between two like atoms of a non-metal or metalloid to those atoms.", "Electrons between the atoms, as in an electride, count as an atom's unless the density has a maximum there.", "The remaining notes are on the crystal's structure and ground state.", "r²SCAN puts the magnetic metals Cr, Fe and Co too low in energy beside many of their compounds, so one that has been made can seem unstable, most of all where that element is among its competing phases.", "r²SCAN can give a metal moments that are too large, or that the real one lacks, and can choose the wrong order."], "values": {"mean_charges_e": {"Cr": 0.86, "Mn": 0.89, "B": -0.65}, "charges_of_unlike_sites_e": {"Mn1": 0.97, "Mn2": 0.97, "Mn3": 0.73, "B1": -0.73, "B2": -0.65, "B3": -0.61, "B4": -0.58, "B5": -0.6, "B6": -0.61, "B7": -0.72, "B8": -0.73}, "mean_basin_volumes_Å3": {"Cr": 8.8, "Mn": 8.4, "B": 7.7}}, "structure": {"cell": {"a": 2.963, "b": 2.953, "c": 12.902}, "sites": [["Cr", "1a", 0, 0, 0], ["Cr", "1a", 0, 0, 0.3716], ["Cr", "1d", 0.5, 0.5, 0.5], ["Mn", "1b", 0, 0.5, 0.1838], ["Mn", "1c", 0.5, 0, 0.6842], ["Mn", "1d", 0.5, 0.5, 0.8721], ["B", "1a", 0, 0, 0.5437], ["B", "1a", 0, 0, 0.8267], ["B", "1b", 0, 0.5, 0.6193], ["B", "1b", 0, 0.5, 0.752], ["B", "1c", 0.5, 0, 0.1182], ["B", "1c", 0.5, 0, 0.251], ["B", "1d", 0.5, 0.5, 0.0435], ["B", "1d", 0.5, 0.5, 0.3261]], "relaxed_in": "r²SCAN", "starting_structure": "a calculated one from the Materials Project"}, "ground_state": {"method": "r²SCAN", "program": "our DFT code", "energy_above_hull_meV_per_atom": 71, "magnetic_order": "ferromagnetic"}, "run_times": {"this_property": ["Our DFT code, r²SCAN single point with Bader charges (14 atoms, 784 k-points, spin-polarised): 1.9 min on 16 vCPUs (AMD EPYC)."]}}